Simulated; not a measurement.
{"title": "The residual resistivity of PtSi (MnP type) with vacancies on sites of Si, 3.0 for each 100 of all its sites, which is 6% of its Si sites", "composition, at.%": {"Si": 48.5, "Pt": 51.5}, "the perfect crystal": "PtSi (MnP type), Pnma (62)", "series": ["The residual resistivity of PtSi (MnP type) with vacancies on sites of Si", "The residual resistivity of PtSi (MnP type) with defects, about 3 for each 100 of all the crystal's sites", "The residual resistivity of silicides with vacancies on sites of Si, about 3 for each 100 of all the crystal's sites"], "method": "The Kubo–Greenwood formula, summed by our own script on the levels and velocities of plane-wave PAW DFT in VASP 6.6.1, in r²SCAN, PBEsol and LDA, all on structures that PBEsol relaxed at 400 eV on 2×2×2 k-points. Each method has one self-consistent run on each cell, on 8 other inequivalent k-points, at 400 eV, with a Gaussian smearing of 0.1 eV and the PBE PAW datasets Si and Pt. The runs have no spin, and no moments were tried. A periodic cell conducts perfectly by itself, so each one's conductivity, as a mean over directions, was summed with an added scattering rate η of 0.1 to 0.5 eV (a Lorentzian's half width), and fitted to 1/(ρ + aη) + cη. The result is the cells' mean ρ, and the extrapolation is our own. The atoms are at rest, so it leaves out phonons, as well as grain boundaries, surfaces, spin–orbit coupling and localisation beyond the cell.", "structures found by": "Three supercells of different shapes each had 100 Si and 100 Pt sites. In each, 6 random Si atoms were taken out. Each cell was shaken and relaxed on the learned potential PET-MAD, and PBEsol then relaxed its atoms and its cell. The disorder is frozen in, and wasn't annealed. We didn't calculate whether the crystal would hold so much, or would hold it in this form, so a real film may instead have other defects, clusters or a second phase.", "our tests": "We compared about 680 of our results with about 3 defects for each 100 sites, in PBEsol, with the dilute limit by another method and program, which they needn't match exactly. In hosts with ample carriers, about 530 defects with no spin gave a median of 0.99 times that limit, with four fifths between 0.78 and 1.22 times, and all between 0.3 and 2.5. Another 70 weak scatterers, whose limit is under 5 µΩ·cm, gave 0.8 to 2.3 times, and 34 that were run with spin 0.2 to 1.9. In semimetals and other hosts with few carriers, 46 gave 0.1 to 3.3 times. That leaves out the cases that we call unresolved and ten whose guests lay in another place, and no larger amount was compared. The functionals share these errors, so their spread is no bound on them.", "lab check": "This method narrowly passed its lab check on crystals. r²SCAN (or PBEsol, for three with moments) was off by a factor of 1.32 on average, where our limit for passing is 1.35, against the measured residual resistivities of 21 crystals with 2 to 26% of vacancies or solutes. It gave 0.6 to 1.3 times the measured value, but 3.5 times for one nitride whose perfect crystal is unstable. It put in the right order all ten pairs that differ only in amount, and whose measured values differ by over 20%. None had interstitials or exchanged atoms, and none was of NiAl, TiN, Ru, Mo, Rh or Ir.", "doubts": ["Some of these results are doubtful; see the notes after them."], "results": {"r²SCAN": {"the residual resistivity, in µΩ·cm": 41.2, "the same from each cell alone, µΩ·cm": [43.7, 42.0, 38.0], "the same from η of 0.2 to 0.6 eV, µΩ·cm": 45.4, "the same for the perfect crystal, which should give zero, µΩ·cm": 2.2, "states at the Fermi level, per eV and atom": 0.22, "the perfect crystal's states there": 0.27}, "PBEsol": {"the residual resistivity, in µΩ·cm": 41.5, "the same from each cell alone, µΩ·cm": [45.0, 41.4, 38.2], "the same from η of 0.2 to 0.6 eV, µΩ·cm": 46.0, "the same for the perfect crystal, which should give zero, µΩ·cm": 2.8, "states at the Fermi level, per eV and atom": 0.24, "the perfect crystal's states there": 0.29}, "LDA": {"the residual resistivity, in µΩ·cm": 41.8, "the same from each cell alone, µΩ·cm": [45.7, 41.3, 38.4], "the same from η of 0.2 to 0.6 eV, µΩ·cm": 46.3, "the same for the perfect crystal, which should give zero, µΩ·cm": 2.9, "states at the Fermi level, per eV and atom": 0.24, "the perfect crystal's states there": 0.28}}, "the methods' range, as % of their mean": 1, "the resistivity over the number of defects for each 100 of all the sites, µΩ·cm": {"r²SCAN": 14, "PBEsol": 14, "LDA": 14}, "each element's rough share of the states at the Fermi level within the atoms' spheres, in r²SCAN, %": {"Si": 20, "Pt": 80}, "the relaxed cells, in PBEsol": {"density, g/cm³": 12.6, "the perfect crystal's density, g/cm³": 12.4, "swelling over the perfect crystal with as many sites, % by volume (unsure by 0.5 points or more)": -2.0, "the largest principal strain of any cell against the perfect crystal, at equal volumes, % (unsure by up to 2 points)": 1.9, "rms move of the atoms from their sites, Å": 0.07, "shortest and typical distance from an atom of the first element to the nearest of the second, Å": {"Si–Si": [2.67, 2.83], "Si–Pt": [2.32, 2.41], "Pt–Pt": [2.76, 2.83]}}, "the first cell": {"vectors, Å": [[5.525, 3.553, -11.907], [11.065, 7.109, 5.962], [5.534, -14.222, 0.001]], "atoms, Å": [["Si", 11.94, -9.66, -8.52], ["Si", 10.04, 6.21, -9.41], ["Si", 9.25, 4.41, -6.44], ["Si", 7.24, -11.53, 0.53], ["Si", 11.74, -6.11, -8.53], ["Si", 10.01, -7.98, 2.53], ["Si", 14.77, -6.23, -6.44], ["Si", 7.09, -7.95, 0.66], ["Si", 10.04, -4.47, 2.54], ["Si", 14.72, -2.67, -6.47], ["Si", 7.22, -4.49, 0.58], ["Si", 6.54, -2.56, -2.52], ["Si", 10.14, -0.79, -3.4], ["Si", 9.28, -2.64, -0.46], ["Si", 7.33, -0.86, -5.51], ["Si", 11.91, 0.71, -8.46], ["Si", 10.07, -0.91, 2.53], ["Si", 14.79, 0.87, -6.37], ["Si", 7.27, -0.91, 0.46], ["Si", 10.11, 2.57, -3.38], ["Si", 9.26, 0.88, -0.54], ["Si", 7.3, 2.61, -5.44], ["Si", 12.04, 4.43, -8.44], ["Si", 10.09, 2.66, 2.51], ["Si", 14.8, 4.4, -6.44], ["Si", 7.29, 2.63, 0.46], ["Si", 12.04, -9.85, -2.46], ["Si", 10.05, 6.2, -3.46], ["Si", 9.3, 4.39, -0.49], ["Si", 12.83, -8.01, -5.44], ["Si", 12.04, -9.78, 3.49], ["Si", 10.08, 6.23, 2.49], ["Si", 14.81, 7.99, -6.44], ["Si", 12.85, -8.02, 0.51], ["Si", 12.02, -6.22, -2.43], ["Si", 15.59, -4.43, -3.47], ["Si", 14.81, -6.23, -0.5], ["Si", 12.79, -4.42, -5.48], ["Si", 12.06, -6.22, 3.49], ["Si", 15.61, -4.44, 2.46], ["Si", 20.35, -2.64, -6.4], ["Si", 12.84, -4.43, 0.51], ["Si", 12.01, -2.6, -2.46], ["Si", 15.58, -0.86, -3.45], ["Si", 14.81, -2.64, -0.51], ["Si", 12.77, -0.87, -5.44], ["Si", 12.07, -2.67, 3.5], ["Si", 15.62, -0.88, 2.45], ["Si", 14.85, -2.66, 5.54], ["Si", 12.83, -0.87, 0.45], ["Si", 15.59, 2.63, -3.45], ["Si", 14.77, 0.89, -0.54], ["Si", 12.8, 2.61, -5.42], ["Si", 12.08, 0.87, 3.48], ["Si", 4.57, -4.43, -3.5], ["Si", 3.81, -6.22, -0.4], ["Si", 12.84, 2.65, 0.45], ["Si", 12.02, 4.35, -2.47], ["Si", 15.62, 6.2, -3.47], ["Si", 14.82, 4.43, -0.52], ["Si", 12.83, 6.21, -5.45], ["Si", 12.1, 4.41, 3.48], ["Si", 4.67, -0.82, -3.45], ["Si", 3.79, -2.66, -0.48], ["Si", 12.87, 6.21, 0.48], ["Si", 17.57, -6.23, -2.49], ["Si", 4.57, 2.73, -9.45], ["Si", 3.78, 0.89, -6.48], ["Si", 18.36, -4.41, -5.44], ["Si", 17.61, -6.25, 3.44], ["Si", 4.66, 2.56, -3.4], ["Si", 3.77, 0.89, -0.5], ["Si", 18.41, -4.43, 0.47], ["Si", 17.61, -2.62, -2.5], ["Si", 9.35, -9.73, -6.5], ["Si", 18.43, -0.86, -5.39], ["Si", 6.54, -9.79, -2.52], ["Si", 10.05, -8.04, -3.43], ["Si", 9.25, -9.78, -0.44], ["Si", 7.37, -7.98, -5.53], ["Si", 17.67, 0.89, -2.51], ["Si", 9.44, -6.18, -6.56], ["Si", 18.46, 2.67, -5.37], ["Si", 6.53, -6.19, -2.5], ["Si", 10.05, -4.45, -3.45], ["Si", 9.23, -6.23, -0.41], ["Si", 7.38, -4.42, -5.53], ["Si", 6.58, -2.69, -8.47], ["Si", 9.37, -2.66, -6.57], ["Si", 7.38, -0.93, -11.36], ["Si", 6.55, 0.88, -8.45], ["Si", 10.09, 2.59, -9.42], ["Si", 9.37, 0.82, -6.46], ["Si", 1.77, -0.88, 0.48], ["Pt", 5.52, 0.86, 1.17], ["Pt", 11.11, -7.97, -7.07], ["Pt", 8.29, 4.45, -10.07], ["Pt", 13.82, -8.02, -7.75], ["Pt", 11.05, -9.76, 1.21], ["Pt", 11.05, -4.37, -7.07], ["Pt", 8.27, -9.77, 1.87], ["Pt", 13.78, -4.49, -7.74], ["Pt", 11.08, -6.23, 1.17], ["Pt", 11.05, -0.96, -7.05], ["Pt", 8.3, -6.23, 1.86], ["Pt", 13.82, -0.85, -7.73], ["Pt", 11.03, -2.66, -4.74], ["Pt", 5.49, -0.85, -1.16], ["Pt", 8.29, -2.63, -4.17], ["Pt", 8.27, -0.92, -1.82], ["Pt", 11.05, -2.7, 1.21], ["Pt", 11.07, 2.66, -7.11], ["Pt", 8.27, -2.67, 1.85], ["Pt", 13.82, 2.62, -7.75], ["Pt", 11.05, 0.92, -4.78], ["Pt", 5.47, 2.68, -1.09], ["Pt", 8.28, 0.86, -4.16], ["Pt", 8.25, 2.67, -1.82], ["Pt", 11.04, 0.87, 1.17], ["Pt", 11.05, 6.21, -7.08], ["Pt", 8.29, 0.86, 1.83], ["Pt", 13.84, 6.2, -7.77], ["Pt", 11.02, 4.42, -4.79], ["Pt", 11.05, -8.03, -1.11], ["Pt", 8.28, 4.41, -4.11], ["Pt", 13.82, -8.02, -1.81], ["Pt", 11.07, 4.45, 1.19], ["Pt", 16.58, -4.44, -7.08], ["Pt", 8.29, 4.41, 1.84], ["Pt", 13.84, -7.99, 4.14], ["Pt", 16.56, -6.24, -4.81], ["Pt", 11.05, -4.42, -1.11], ["Pt", 13.79, -6.21, -4.1], ["Pt", 13.82, -4.45, -1.81], ["Pt", 16.61, -6.23, 1.12], ["Pt", 16.62, -0.89, -7.07], ["Pt", 13.84, -6.22, 1.84], ["Pt", 13.85, -4.42, 4.13], ["Pt", 16.55, -2.66, -4.81], ["Pt", 11.0, -0.89, -1.1], ["Pt", 13.79, -2.66, -4.11], ["Pt", 13.79, -0.91, -1.81], ["Pt", 16.6, -2.67, 1.11], ["Pt", 16.64, 2.66, -7.06], ["Pt", 13.83, -2.63, 1.83], ["Pt", 13.87, -0.88, 4.14], ["Pt", 16.62, 0.88, -4.8], ["Pt", 11.0, 2.65, -1.1], ["Pt", 13.8, 0.87, -4.11], ["Pt", 13.8, 2.69, -1.83], ["Pt", 5.53, -6.21, -4.84], ["Pt", 11.11, 2.65, 4.84], ["Pt", 13.84, 0.89, 1.82], ["Pt", 2.8, -4.47, -1.83], ["Pt", 16.55, 4.42, -4.79], ["Pt", 11.07, 6.19, -1.15], ["Pt", 13.78, 4.43, -4.13], ["Pt", 13.82, 6.22, -1.84], ["Pt", 5.54, -2.67, -4.84], ["Pt", 11.08, 6.19, 4.78], ["Pt", 13.85, 4.43, 1.81], ["Pt", 2.79, -0.89, -1.86], ["Pt", 16.59, 8.0, -4.8], ["Pt", 16.61, -4.43, -1.17], ["Pt", 13.81, 8.01, -4.13], ["Pt", 19.39, -4.43, -1.84], ["Pt", 5.53, 0.88, -4.87], ["Pt", 5.54, -11.59, -1.22], ["Pt", 2.78, 0.9, -4.15], ["Pt", 8.3, -11.55, -1.84], ["Pt", 11.11, -9.78, -10.81], ["Pt", 16.6, -0.86, -1.15], ["Pt", 19.38, -2.67, -4.13], ["Pt", 8.36, -7.97, -7.77], ["Pt", 11.06, -9.82, -4.78], ["Pt", 5.54, -8.0, -1.23], ["Pt", 8.31, -9.76, -4.14], ["Pt", 8.29, -8.0, -1.79], ["Pt", 11.13, -6.26, -10.8], ["Pt", 16.61, 2.65, -1.16], ["Pt", 8.38, -6.22, -10.11], ["Pt", 8.34, -4.45, -7.78], ["Pt", 11.04, -6.27, -4.72], ["Pt", 5.55, -4.34, -1.22], ["Pt", 8.29, -6.2, -4.14], ["Pt", 8.3, -4.44, -1.79], ["Pt", 5.61, -6.14, 1.11], ["Pt", 5.53, -0.91, -7.14], ["Pt", 8.34, -2.67, -10.09], ["Pt", 8.32, -0.87, -7.78], ["Pt", 5.57, -2.72, 1.16], ["Pt", 5.57, 2.7, -7.14], ["Pt", 8.31, 0.92, -10.12], ["Pt", 8.31, 2.62, -7.77]]}, "notes_on_the_results": {"doubts": ["Even with no defects, the shaken crystal's atoms ended 0.10 Å (rms) from the sites that another functional gave, so the host is unstable, or its structure depends on the functional. Its own distortion is in these values and in the perfect crystal's.", "In our other runs, in r²SCAN, this crystal distorted throughout a point defect's cell, so part of the value may come from the host's own distortion."]}, "run_times": ["relaxations with the learned potential PET-MAD, and not DFT, 4 runs (194 to 200 atoms): 40 to 686 s each on 4 vCPUs (AMD EPYC, Intel Xeon).", "PBEsol relaxation, in VASP, 4 runs (194 to 200 atoms): 1,197 to 5,047 s each on 32 vCPUs (AMD EPYC, Intel Xeon).", "r²SCAN single point with optical matrix elements, in VASP, 6 runs (194 to 200 atoms): 1,294 to 2,022 s each on 32 vCPUs (AMD EPYC, Intel Xeon).", "PBEsol single point with optical matrix elements, in VASP, 6 runs (194 to 200 atoms): 803 to 1,646 s each on 32 vCPUs (AMD EPYC, Intel Xeon).", "LDA single point with optical matrix elements, in VASP, 6 runs (194 to 200 atoms): 789 to 1,587 s each on 32 vCPUs (AMD EPYC, Intel Xeon)."]}